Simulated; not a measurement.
{"formula": "Y3AuAl3Ge2", "space_group": "P-62m", "property": "relaxed structure and formation energy", "method": {"name": "r²SCAN", "program": "our DFT code", "known_error": "On alloys and other crystals with few anions or none in our tests, it missed measured formation enthalpies by 0.05 eV per atom and volumes by 1.5% on average. Its competing phases and elements may have used any of our builds. Put on one zero, their energies agreed within 0.13 meV per atom in nine of ten, but about one magnetic run in fifty ended in another state."}, "notes": ["A learned potential took the relaxation's first steps, and DFT finished it. No distortion of lower symmetry was looked for, except any that an order of spins or orbitals brings, so the crystal may be unstable against one.", "The values with spin–orbit coupling rest on a further run, with no atom moved. All the others leave it out. In our tests on six compounds, our DFT code and VASP differed by 0.01 eV per atom on average in the coupling's effect on the formation energy.", "The hull is built from a list of measured and predicted phases of these elements, in the same method. Most of those were relaxed by a learned potential and then loosely by DFT, which in a few left the potential's cell as it was.", "In our tests the cohesive energies of 22 transition metals missed by 0.4 eV per atom on average, and a compound carries its elements' errors in proportion.", "The states at the Fermi level are averaged over about 0.1 eV.", "The formation energy is relative to hcp Y (ferromagnetic in r²SCAN, unlike the real metal; the moments lower that metal by about 40 meV per Y atom), fcc Au, fcc Al and diamond Ge.", "Our list of phases has no other structure of this formula, so none was compared."], "structure": {"cell": {"a": 7.046, "c": 4.245}, "sites": [["Y", "3f", 0.4143, 0, 0], ["Au", "1a", 0, 0, 0], ["Al", "3g", 0.7646, 0, 0.5], ["Ge", "2d", "1/3", "2/3", 0.5]], "relaxed_in": "r²SCAN", "before_relaxation": {"source": "a calculated one from the Alexandria database", "space_group": "P-62m", "cell": {"a": 7.084, "c": 4.266}, "sites": [["Y", "3f", 0.4148, 0, 0], ["Au", "1a", 0, 0, 0], ["Al", "3g", 0.7631, 0, 0.5], ["Ge", "2d", "1/3", "2/3", 0.5]]}}, "values": {"formation_energy_eV_per_atom": -0.793, "energy_above_hull_meV_per_atom": 3, "cohesive_energy_eV_per_atom": 4.61, "band_gap_eV": 0.0, "states_at_fermi_level_per_eV_per_atom": 0.47, "unenhanced_sommerfeld_coefficient_mJ_per_K2_per_mol_of_atoms": 1.1, "density_g_per_cm3": 6.28, "volume_Å3_per_atom": 20.28, "magnetic_order": "none", "formation_energy_with_spin_orbit_eV_per_atom": -0.804, "band_gap_with_spin_orbit_eV": 0.0, "states_at_fermi_level_with_spin_orbit_per_eV_per_atom": 0.47, "dimensions_of_bonding": 3, "is_polar": false, "nearest_neighbours_Å": {"Au–Al": 2.69, "Al–Ge": 2.76, "Y–Au": 2.92}, "neighbours": {"Y": "1 Au at 2.92 Å, 4 Ge at 3.00 Å, 6 Al (2 at 3.26 and 4 at 3.31 Å) and 4 Y at 3.68 Å", "Au": "6 Al at 2.69 Å and 3 Y at 2.92 Å", "Al": "2 Au at 2.69 Å, 2 Ge at 2.76 Å, 2 Al at 2.87 Å and 6 Y (2 at 3.26 and 4 at 3.31 Å)", "Ge": "3 Al at 2.76 Å and 6 Y at 3.00 Å"}, "lowest_mixture_of_other_formulas": [{"formula": "YAuAl3", "space_group": "I4mm", "share_of_atoms": 0.556, "formation_energy_eV_per_atom": -0.65, "structure_is_by_analogy": true}, {"formula": "YGe", "space_group": "Cmcm", "share_of_atoms": 0.444, "formation_energy_eV_per_atom": -0.977, "structure_is_from": "the Materials Project"}], "energy_above_that_mixture_meV_per_atom": 3}, "notes_on_the_results": {"notes": ["The relaxed crystal is itself among the listed phases, one from OQMD.", "No lower state came from starting with parallel or opposed spins."]}, "run_times": {"relaxation_and_ground_state": ["The learned potential PET-MAD, first guess at the structure, which DFT may not use (9 atoms): 12 s on 4 vCPUs (AMD EPYC).", "Our DFT code, r²SCAN single point, 11 runs: from 9 s (9 atoms, 225 k-points, light settings) to 37 s (18 atoms, 5×5×5 k-mesh, spin-polarised, light settings) on 4 vCPUs (AMD EPYC), summing to 3.4 min.", "Our DFT code, r²SCAN single point, 3 runs (18 atoms, spin-polarised, light settings): from 22 s (180 k-points) to 24 s (162 k-points) on 16 vCPUs (AMD EPYC), summing to 70 s.", "Our DFT code, r²SCAN relaxation (9 atoms, 243 k-points, 5 steps): 22 s on 4 vCPUs (AMD EPYC).", "Our DFT code, r²SCAN single point with band energies (9 atoms, 324 k-points, bands at 134 k-points): 9 s on 16 vCPUs (AMD EPYC).", "Our DFT code, r²SCAN single point with density of states (9 atoms, 112 k-points, 896-point k-mesh for the density of states): 16 s on 4 vCPUs (AMD EPYC).", "Our DFT code, r²SCAN+SOC single point with density of states (9 atoms, 112 k-points, 896-point k-mesh for the density of states): 15 s on 16 vCPUs (AMD EPYC).", "Together these used 42 vCPU-minutes."]}}